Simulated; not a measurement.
{"formula": "Ba3CoMn2O9", "space_group": "C2/m", "property": "relaxed structure and formation energy", "method": {"name": "r²SCAN+U (U = 2.3 eV on Co and 1.7 eV on Mn)", "program": "dft", "known_error": "On oxides and halides with a U in our tests, it missed measured formation enthalpies by 0.03 eV per atom and volumes by 1% on average. Its competing phases and elements may have used any of our builds. Put on one zero, their energies agreed within 0.13 meV per atom in nine of ten, but about one magnetic run in fifty ended in another state."}, "notes": ["A learned potential took the relaxation's first steps, and DFT finished it. No distortion of lower symmetry was looked for, except any that an order of spins or orbitals brings, so the crystal may be unstable against one.", "The hull is built from a list of measured and predicted phases of these elements, in the same method. Most of those were relaxed by a learned potential and then loosely by DFT, which in a few left the potential's cell as it was.", "The energies of the metals with a U, and of O₂, F₂ and Cl₂, each have a shift that is fitted to measured formation enthalpies.", "A label such as Ba1 counts that element's sites, in the structure's order.", "The formation energy is relative to bcc Ba, Co's fitted energy, Mn's fitted energy and O₂'s fitted energy.", "Our list of phases has no other structure of this formula, so none was compared.", "Its gap is called direct or indirect in the zone of the magnetic cell, which is twice as large as the crystal's primitive cell and folds its bands.", "In our tests on oxides, the gap in r²SCAN with a U missed measured ones by 0.5 eV on average, and was about as often too wide as too narrow.", "r²SCAN+U can choose the wrong magnetic order, or give one to a crystal that really has none.", "With a U, an order of the d orbitals can distort a crystal far more than it really does."], "caution": "Some of these results are doubtful; see the notes after them.", "values": {"formation_energy_eV_per_atom": -2.349, "energy_above_hull_meV_per_atom": 0, "band_gap_eV": 1.48, "gap_is_direct": false, "least_direct_gap_eV": 1.58, "density_g_per_cm3": 6.24, "volume_Å3_per_atom": 12.87, "magnetic_order": "antiferromagnetic", "kind_of_order_is_decided_in_this_method": true, "net_moment_μB_per_formula_unit": 0.0, "dimensions_of_bonding": 3, "is_polar": false, "nearest_neighbours_Å": {"Co–O": 1.86, "Mn–O": 1.9, "Ba–O": 2.83}, "neighbours": {"Ba1 and Ba2": "12 O at 2.83 to 2.93 Å", "Co": "6 O (4 at 1.86 and 2 at 1.90 Å) [CoO₆ octahedron, angles 83 to 97°]", "Mn": "6 O at 1.90 to 1.93 Å [MnO₆ octahedron, angles 80 to 95°]", "O1 and O2": "2 Mn at 1.91 to 1.93 Å (180° apart) and 4 Ba at 2.83 to 2.91 Å", "O3 and O4": "1 Mn at 1.90 to 1.92 Å, 1 Co at 1.86 to 1.90 Å (Mn–O–Co 81 to 82°) and 4 Ba at 2.84 to 2.93 Å"}, "shortest_distances_of_other_pairs_Å": {"Co–Mn": 2.48, "Ba–Mn": 3.41, "Ba–Co": 3.43, "Mn–Mn": 3.83, "Ba–Ba": 3.89}, "lowest_mixture_of_other_formulas": [{"formula": "BaMnO3", "space_group": "P6_3/mmc", "share_of_atoms": 0.667, "formation_energy_eV_per_atom": -2.539, "structure_is_from": "the Materials Project"}, {"formula": "BaCoO3", "space_group": "P6_3/mmc", "share_of_atoms": 0.333, "formation_energy_eV_per_atom": -1.956, "structure_is_from": "the Materials Project"}], "energy_above_that_mixture_meV_per_atom": -4}, "structure": {"cell": {"a": 9.809, "b": 5.651, "c": 7.68, "beta": 114.92}, "sites": [["Ba", "2a", 0, 0, 0], ["Ba", "4i", 0.2188, 0, 0.6539], ["Co", "2d", 0, 0.5, 0.5], ["Mn", "4i", 0.38, 0, 0.1443], ["O", "2b", 0, 0.5, 0], ["O", "4e", 0.25, 0.25, 0], ["O", "4i", 0.2937, 0, 0.3241], ["O", "8j", 0.0142, 0.2816, 0.3272]], "relaxed_in": "r²SCAN+U (U = 2.3 eV on Co and 1.7 eV on Mn)", "before_relaxation": {"source": "a guess, made by putting other elements into another crystal's structure, and relaxing or resizing it with learned potentials", "space_group": "R-3m", "cell": {"a": 5.653, "c": 20.802}, "sites": [["Ba", "3a", 0, 0, 0], ["Ba", "6c", 0, 0, 0.2176], ["Co", "3b", 0, 0, 0.5], ["Mn", "6c", 0, 0, 0.3818], ["O", "9e", 0.5, 0, 0], ["O", "18h", 0.1465, 0.8535, 0.5579]]}}, "notes_on_the_results": {"notes": ["The crystal's structure is within 0.1 Å of space group R-3m.", "The crystal's relaxation began in space group R-3m with 15 atoms in the primitive cell, and didn't keep that symmetry.", "Through its 12 O, Ba1 shares faces with 8 Ba and 6 Mn, and corners with 6 Ba and 6 Co. Through its 12 O, Ba2 shares faces with 7 Ba, 3 Co and 4 Mn, and corners with 9 Ba and 3 Mn. Through its 6 O, Co shares faces with 6 Ba and 2 Mn, and corners with 6 Ba. Through its 6 O, Mn shares faces with 7 Ba and 1 Co, and corners with 3 Ba and 3 Mn (Mn–O–Mn 180°).", "Occupations of the d shells' natural orbitals, out of 1 for each spin, with U = 2.3 eV on Co and 1.7 eV on Mn: Co, majority 1.00 × 2, 0.99, 0.54, 0.53 and minority 1.00, 0.99, 0.46, 0.41, 0.23; Mn, majority 0.99 × 3, 0.48 × 2 and minority 0.32 × 2, 0.15 × 3.", "The electrons with a U may settle in several states, and this is the lowest that a search found in this cell. The orbitals with a U have less symmetry than the starting structure, and the atoms were free to follow."]}, "run_times": {"relaxation_and_ground_state": ["The learned potential PET-OMat, first guess at the structure, which DFT may not use (15 atoms): 10 s on 4 vCPUs (AMD EPYC).", "r²SCAN+U single point, 22 runs: from 11 s (15 atoms, 48 k-points, light settings) to 76 s (15 atoms, 4×4×4 k-mesh, spin-polarised) on 4 vCPUs (AMD EPYC), summing to 12 min.", "r²SCAN+U single point, 19 runs (spin-polarised, light settings): from 10 s (30 atoms, 24 k-points) to 44 s (15 atoms, 144 k-points) on 16 vCPUs (AMD EPYC), summing to 6.5 min.", "r²SCAN+U search for the lowest filling of the orbitals, 4 runs (spin-polarised, light settings): from 39 s (30 atoms, 9 k-points) to 6.7 min (15 atoms, 12 k-points) on 4 vCPUs (AMD EPYC), summing to 15 min.", "r²SCAN+U relaxation, 13 runs (spin-polarised): from 13 s (15 atoms, 48 k-points, 3 steps) to 1.9 min (15 atoms, 100 k-points, 12 steps) on 16 vCPUs (AMD EPYC), summing to 7.8 min.", "r²SCAN+U single point with band energies, 3 runs (30 atoms, 120 k-points, spin-polarised): from 41 s (bands at 36 k-points) to 63 s (bands at 64 k-points) on 16 vCPUs (AMD EPYC), summing to 2.5 min.", "Together these used 6.3 vCPU-hours."]}}